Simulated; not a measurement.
{"series": "Al(C2H5)(acac)* (acac is acetylacetonate, C5H7O2), on the clean faces of conductors", "what_changes": "the face", "about": "These values are gathered from the members' own records, and the series may have further members that aren't given here. A pair of members is compared in the methods that have both. The methods disagree on it if two put it in opposite orders, each by more than any stated margin, and it's otherwise too close to tell if one is within that margin. Signs are counted likewise. A percentage is null where the mean size is within the margin. Agreement between methods doesn't show that they're right.", "quantities": [{"quantity": "the energy of Al(solid) + 7 CH4(g) + 2 H2O(g) → Al(C2H5)(acac)* + 10 H2(g), in eV", "methods_and_checks": ["Plane-wave PAW DFT. rev-vdW-DF2 made the structures and vibrations, from starts that learned potentials proposed, and r²SCAN+rVV10, optB88-vdW and RPBE are single points on those structures. optB88-vdW is close kin to rev-vdW-DF2, so their agreement shows little, and RPBE has no dispersion, so it binds large fragments too weakly. A star marks what is adsorbed. Each fragment is alone in its cell on a clean face, where a film that grows is crowded and rough. Energies are electronic, with no zero-point energy unless they say so. Against 9 binding energies of H, O and small molecules on Ru, Rh and Ir, derived from measurements, the mean absolute error was 0.33 eV (29% of the mean size) in rev-vdW-DF2, 0.49 (43%) in r²SCAN+rVV10, 0.33 (29%) in optB88-vdW and 0.29 (25%) in RPBE. In rev-vdW-DF2, all of them were too strong. RPBE's error is mostly that of NH₃ and two alkanes, which it binds too weakly or not at all. In rev-vdW-DF2, 7 differences between them of over 0.2 eV (0.61 on average) were 25% off, and 100% had the right sign. So rev-vdW-DF2 missed our pass mark (0.2 eV and 25%, with differences under 50% off and 85% right in sign). Trends between faces are barely tested. No measured case had a halogen, a precursor or a large ligand, or was on Mo or a compound. In all 26 whole reactions that were checked against tabulated enthalpies (of metal halides, carbonyls and RuO₄), all four methods put the way from the gaseous precursor to the film too far uphill, by a mean 1.6 to 1.9 eV a molecule (47% to 57% of the mean size). Their spread doesn't show this error, and how it's shared among the steps is unknown."], "members": [{"member": "Al₃Sc(111)", "rev-vdW-DF2": 3.59, "r²SCAN+rVV10": 4.3, "optB88-vdW": 3.17, "RPBE": 6.55}, {"member": "CoAl(110)", "note": "It had the program's warning on its electronic state: unconfirmed nonmagnetic state.", "rev-vdW-DF2": 2.75, "r²SCAN+rVV10": 3.27, "optB88-vdW": 2.47, "RPBE": 6.0}, {"member": "IrAl(110)", "rev-vdW-DF2": 2.44, "r²SCAN+rVV10": 2.87, "optB88-vdW": 2.14, "RPBE": 5.69}, {"member": "NiAl(100)", "rev-vdW-DF2": 1.85, "r²SCAN+rVV10": 2.32, "optB88-vdW": 1.32, "RPBE": 4.85}, {"member": "NiAl(110)", "rev-vdW-DF2": 3.59, "r²SCAN+rVV10": 4.21, "optB88-vdW": 3.17, "RPBE": 5.93}, {"member": "Ni₂Al₃(10-11)", "rev-vdW-DF2": 2.55, "r²SCAN+rVV10": 3.2, "optB88-vdW": 2.07, "RPBE": 5.27}, {"member": "RhAl(110)", "rev-vdW-DF2": 2.91, "r²SCAN+rVV10": 3.41, "optB88-vdW": 2.6, "RPBE": 6.15}, {"member": "RuAl(100)", "rev-vdW-DF2": 2.65, "r²SCAN+rVV10": 3.39, "optB88-vdW": 2.18, "RPBE": 5.47}, {"member": "RuAl(110)", "rev-vdW-DF2": 2.59, "r²SCAN+rVV10": 3.04, "optB88-vdW": 2.37, "RPBE": 5.99}, {"member": "η₂-CuAl(001)", "rev-vdW-DF2": 2.73, "r²SCAN+rVV10": 3.36, "optB88-vdW": 2.19, "RPBE": 5.52}, {"member": "θ-CuAl₂(001)", "rev-vdW-DF2": 3.13, "r²SCAN+rVV10": 3.81, "optB88-vdW": 2.63, "RPBE": 5.76}, {"member": "θ-CuAl₂(101)", "rev-vdW-DF2": 3.52, "r²SCAN+rVV10": 4.15, "optB88-vdW": 3.02, "RPBE": 6.3}], "agreement": {"margin": 0.05, "all methods but RPBE": {"on_each_member's_sign": {"agree": 12, "disagree": 0}, "on_each_pair's_order": {"agree": 53, "disagree": 6, "too_close_to_tell": 7}}, "all methods": {"on_each_member's_sign": {"agree": 12, "disagree": 0}, "on_each_pair's_order": {"agree": 46, "disagree": 15, "too_close_to_tell": 5}}, "r²SCAN+rVV10 against rev-vdW-DF2": {"on_each_member's_sign": {"agree": 12, "disagree": 0}, "on_each_pair's_order": {"agree": 59, "disagree": 1, "too_close_to_tell": 6}, "mean_difference": 0.586, "mean_absolute_difference_as_percent_of_the_mean_size": 20.5, "mean_absolute_difference_in_changes_between_members_as_percent_of_their_mean_size": 20.9}, "optB88-vdW against rev-vdW-DF2": {"on_each_member's_sign": {"agree": 12, "disagree": 0}, "on_each_pair's_order": {"agree": 56, "disagree": 3, "too_close_to_tell": 7}, "mean_difference": -0.414, "mean_absolute_difference_as_percent_of_the_mean_size": 14.5, "mean_absolute_difference_in_changes_between_members_as_percent_of_their_mean_size": 21.0}, "RPBE against rev-vdW-DF2": {"on_each_member's_sign": {"agree": 12, "disagree": 0}, "on_each_pair's_order": {"agree": 49, "disagree": 12, "too_close_to_tell": 5}, "mean_difference": 2.93, "mean_absolute_difference_as_percent_of_the_mean_size": 102.6, "mean_absolute_difference_in_changes_between_members_as_percent_of_their_mean_size": 60.4}}}]}